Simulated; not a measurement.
{"material": "amorphous Sc₀.₈Al₀.₂O₁.₅ on Ge", "family": "amorphous insulators on silicon, germanium and other cubic channels", "design": {"channel": "Ge", "host": "Sc", "guest": "Al", "share": 0.2, "nitrogen": 0}, "what": "one periodic stack of amorphous Sc₀.₈Al₀.₂O₁.₅ and Ge(001), with two interfaces", "formula": "Al11Sc43Ge88O97", "method": "A stack is periodic, with two abrupt interfaces on Ge(001), and has no native oxide, interlayer, hydrogen or fixed charge. The insulator has just enough extra anions to take the electrons of the faces' cut bonds. The insulator was melted and quenched between the faces by the learned potential PET-MAD, with every mass set to 25 u, under restraints that keep the channel whole, its back bonds free of anions, the anions apart and the film unpolarised. Then r²SCAN relaxed it for up to about eight steps at one k-point, with the channel's inner planes held, and lined up the two sides by the potentials at their atoms. The insulator's edges are medians over 6 cells of the glass alone, which PET-MAD quenched and r²SCAN relaxed. They are from PBE0 with 1/ε∞ of exact exchange, in one snapshot of PET-MAD's zero-point and 300 K vibrations. The channel's edges are HSE06's at r²SCAN's lattice, with the valence edge raised as spin–orbit coupling raises r²SCAN's. The code is our DFT code, but for the channel's lattice and spin–orbit shift and the glass's ε∞, which are VASP's.", "check_against_measurements": {"summary": "This method failed its check, against internal photoemission from one group on 12 channels and photoemission from seven groups on silicon. Between channels, a change in the insulator's conduction edge over the channel's valence edge was 0.68 eV off (root mean square), where 0.5 was allowed and predicting no change gives 0.70. A change of insulator was 0.69 eV off for electrons, against 0.64, and 0.87 for holes, against 0.92. Without silica, both were about twice as far off as predicting no change. Against internal photoemission, the conduction edges of insulators other than silica lay 0.5 eV too low on silicon, on average, and 0.5 eV too high on germanium. Barriers for holes were 0.7 eV too high on average, and Al₂O₃'s and HfO₂'s on silicon 0.9 to 2.3 eV too high. Nine of the alloy channels weren't compared, SiGe among them. The channel's gap, which the barrier for electrons subtracts, is unchecked, as are the density, the permittivity and the bonds.", "properties": {}}, "caveats": ["The potential feels no long-range field, and it sets where the ions near the interface end up, and so the interface's dipole. Melting eight pairs again in r²SCAN moved their mean barriers by up to 0.7 eV, and the standard errors leave that out.", "A stack has a gap if r²SCAN gives it over 0.3 eV at its one k-point. The others are averaged in, and the mean is unsound if they are the majority.", "By our own rule, a cell is partly crystallised if its cations' strongest Bragg peak is over half a perfect crystal's. Glassy ones have 0.15 to 0.4 of it, and some lie between.", "The hybrid's gaps of these glasses can miss those of real films by about 2 eV either way. Silica's is 9.9 eV against a measured 8.9 (Afanas'ev and Stesmans, 2000)."], "this_stack": {"electron_barrier_ev": 2.674, "hole_barrier_ev": 2.745, "r2scan_gap_at_one_k_point_ev": 0.815}, "mean_of_all_stacks": {"electron_barrier_ev": 2.774, "hole_barrier_ev": 2.645, "percent_with_a_gap": 90.0}, "partly_crystallised": false, "strongest_bragg_peak_of_the_cations": 0.271, "mean_atom_of_the_channel_faces": {"bonds_to_insulator_anions": 2.062, "bonds_to_insulator_cations": 0.062, "bonds_along_the_face": 0.0, "share_with_under_four_bonds": 0.0}, "largest_force_left_ev_angstrom": 0.094, "quench_ps": 13.8, "structure_from_learned_potential": {"lattice_angstrom": [[11.361, 0.0, 0.0], [0.0, 11.361, 0.0], [0.0, 0.0, 31.1]], "sites_fractional": [["Ge", 0.0574, 0.035, 0.462], ["Ge", 0.2539, 0.2477, 0.4465], ["Ge", 0.986, 0.5093, 0.4552], ["Ge", 0.277, 0.7711, 0.4647], ["Ge", 0.4829, 0.9898, 0.4613], ["Ge", 0.7928, 0.2838, 0.459], ["Ge", 0.4716, 0.454, 0.4615], ["Ge", 0.7541, 0.7569, 0.4608], ["Ge", 0.125, 0.3882, 0.411], ["Ge", 0.3816, 0.1165, 0.4074], ["Ge", 0.1374, 0.8767, 0.4149], ["Ge", 0.3806, 0.623, 0.4178], ["Ge", 0.6292, 0.372, 0.4143], ["Ge", 0.8958, 0.1323, 0.4154], ["Ge", 0.6295, 0.883, 0.4159], ["Ge", 0.8721, 0.6388, 0.4095], ["Ge", 0.0065, 0.2557, 0.3654], ["Ge", 0.2507, 0.9975, 0.3645], ["Ge", 0.0064, 0.7564, 0.3669], ["Ge", 0.2551, 0.5087, 0.367], ["Ge", 0.5062, 0.2496, 0.3659], ["Ge", 0.756, 0.0073, 0.3696], ["Ge", 0.5055, 0.7519, 0.3693], ["Ge", 0.7489, 0.5034, 0.3668], ["Ge", 0.125, 0.125, 0.3196], ["Ge", 0.375, 0.375, 0.3196], ["Ge", 0.125, 0.625, 0.3196], ["Ge", 0.375, 0.875, 0.3196], ["Ge", 0.625, 0.125, 0.3196], ["Ge", 0.875, 0.375, 0.3196], ["Ge", 0.625, 0.625, 0.3196], ["Ge", 0.875, 0.875, 0.3196], ["Ge", 0.0, 0.0, 0.274], ["Ge", 0.25, 0.25, 0.274], ["Ge", 0.0, 0.5, 0.274], ["Ge", 0.25, 0.75, 0.274], ["Ge", 0.5, 0.0, 0.274], ["Ge", 0.75, 0.25, 0.274], ["Ge", 0.5, 0.5, 0.274], ["Ge", 0.75, 0.75, 0.274], ["Ge", 0.125, 0.375, 0.2283], ["Ge", 0.375, 0.125, 0.2283], ["Ge", 0.125, 0.875, 0.2283], ["Ge", 0.375, 0.625, 0.2283], ["Ge", 0.625, 0.375, 0.2283], ["Ge", 0.875, 0.125, 0.2283], ["Ge", 0.625, 0.875, 0.2283], ["Ge", 0.875, 0.625, 0.2283], ["Ge", 0.0, 0.25, 0.1827], ["Ge", 0.25, 0.0, 0.1827], ["Ge", 0.0, 0.75, 0.1827], ["Ge", 0.25, 0.5, 0.1827], ["Ge", 0.5, 0.25, 0.1827], ["Ge", 0.75, 0.0, 0.1827], ["Ge", 0.5, 0.75, 0.1827], ["Ge", 0.75, 0.5, 0.1827], ["Ge", 0.125, 0.125, 0.137], ["Ge", 0.375, 0.375, 0.137], ["Ge", 0.125, 0.625, 0.137], ["Ge", 0.375, 0.875, 0.137], ["Ge", 0.625, 0.125, 0.137], ["Ge", 0.875, 0.375, 0.137], ["Ge", 0.625, 0.625, 0.137], ["Ge", 0.875, 0.875, 0.137], ["Ge", 0.0, 0.0014, 0.0906], ["Ge", 0.2556, 0.2466, 0.0859], ["Ge", 0.0028, 0.4982, 0.0884], ["Ge", 0.2543, 0.743, 0.0914], ["Ge", 0.5009, 0.0027, 0.0898], ["Ge", 0.7591, 0.2401, 0.0926], ["Ge", 0.5007, 0.4986, 0.0911], ["Ge", 0.7482, 0.7542, 0.0887], ["Ge", 0.1262, 0.3691, 0.0389], ["Ge", 0.3848, 0.1182, 0.0378], ["Ge", 0.127, 0.8709, 0.049], ["Ge", 0.3766, 0.6179, 0.0436], ["Ge", 0.6232, 0.3598, 0.0522], ["Ge", 0.8682, 0.1104, 0.0422], ["Ge", 0.6271, 0.8862, 0.042], ["Ge", 0.871, 0.6253, 0.0434], ["Ge", 0.9768, 0.2564, 0.996], ["Ge", 0.2572, 0.9723, 0.9987], ["Ge", 0.0152, 0.7393, 0.9998], ["Ge", 0.2364, 0.5175, 0.9932], ["Ge", 0.5382, 0.2341, 0.9964], ["Ge", 0.7339, 0.0106, 0.9838], ["Ge", 0.4796, 0.7715, 0.0014], ["Ge", 0.7546, 0.4706, 0.0071], ["Sc", 0.8757, 0.4079, 0.9197], ["Sc", 0.5466, 0.8591, 0.9052], ["O", 0.224, 0.3629, 0.6363], ["O", 0.8001, 0.813, 0.7051], ["O", 0.4977, 0.6313, 0.8078], ["O", 0.8043, 0.8407, 0.6042], ["O", 0.9825, 0.7861, 0.945], ["Sc", 0.7193, 0.9531, 0.6653], ["O", 0.3482, 0.2358, 0.8144], ["O", 0.005, 0.7205, 0.5709], ["Sc", 0.0527, 0.3578, 0.6092], ["Sc", 0.2596, 0.8909, 0.757], ["Sc", 0.1976, 0.4614, 0.8779], ["O", 0.3252, 0.5627, 0.6954], ["Sc", 0.6916, 0.6385, 0.9205], ["O", 0.6348, 0.903, 0.8023], ["Sc", 0.1872, 0.9094, 0.639], ["Sc", 0.9946, 0.2068, 0.7214], ["Sc", 0.4616, 0.108, 0.8339], ["O", 0.1484, 0.0337, 0.9653], ["O", 0.2257, 0.0848, 0.633], ["O", 0.8853, 0.3917, 0.989], ["O", 0.7212, 0.1107, 0.6301], ["Sc", 0.5549, 0.7663, 0.7744], ["Sc", 0.3587, 0.7375, 0.5684], ["O", 0.1182, 0.6337, 0.8839], ["O", 0.9524, 0.3849, 0.7386], ["Sc", 0.2157, 0.4573, 0.7405], ["O", 0.8546, 0.0196, 0.9453], ["O", 0.5814, 0.5503, 0.8838], ["O", 0.7939, 0.3975, 0.8062], ["O", 0.1796, 0.2798, 0.7266], ["O", 0.0333, 0.0536, 0.8697], ["Sc", 0.6333, 0.7546, 0.5991], ["O", 0.234, 0.708, 0.5144], ["O", 0.4888, 0.3192, 0.954], ["Al", 0.8945, 0.2112, 0.5468], ["O", 0.5642, 0.73, 0.9558], ["Sc", 0.7705, 0.3525, 0.7354], ["O", 0.7484, 0.3098, 0.8947], ["Sc", 0.6698, 0.074, 0.5673], ["Sc", 0.1585, 0.0703, 0.5623], ["O", 0.5584, 0.376, 0.8324], ["Sc", 0.2923, 0.8826, 0.8542], ["O", 0.3523, 0.8487, 0.9742], ["O", 0.3673, 0.3281, 0.4788], ["Sc", 0.9236, 0.0965, 0.6274], ["O", 0.7396, 0.5876, 0.5561], ["O", 0.0767, 0.7927, 0.7521], ["O", 0.2779, 0.5271, 0.9385], ["Sc", 0.6996, 0.0369, 0.767], ["O", 0.0044, 0.4035, 0.8737], ["O", 0.6549, 0.6409, 0.4723], ["Sc", 0.9527, 0.0792, 0.8117], ["Sc", 0.4495, 0.2247, 0.5301], ["O", 0.6236, 0.4347, 0.7504], ["Sc", 0.4875, 0.4892, 0.7141], ["Sc", 0.892, 0.4992, 0.5525], ["O", 0.044, 0.9705, 0.6022], ["Sc", 0.0347, 0.9629, 0.9237], ["O", 0.0723, 0.4733, 0.5628], ["O", 0.4788, 0.4056, 0.6561], ["O", 0.7787, 0.2077, 0.5077], ["O", 0.6909, 0.7818, 0.8814], ["Al", 0.4483, 0.6049, 0.8596], ["Al", 0.6142, 0.5955, 0.5241], ["O", 0.9526, 0.7696, 0.8493], ["O", 0.5872, 0.1503, 0.7914], ["O", 0.3284, 0.1344, 0.5563], ["O", 0.868, 0.3387, 0.5764], ["O", 0.4377, 0.6763, 0.6244], ["O", 0.5746, 0.1828, 0.8777], ["O", 0.6976, 0.4807, 0.9542], ["O", 0.3786, 0.8842, 0.4838], ["O", 0.8849, 0.404, 0.4814], ["Sc", 0.981, 0.4101, 0.8086], ["O", 0.3867, 0.7283, 0.8868], ["Sc", 0.0717, 0.2303, 0.8815], ["O", 0.0315, 0.7922, 0.6656], ["O", 0.3599, 0.4791, 0.8535], ["O", 0.4338, 0.871, 0.7405], ["O", 0.8658, 0.5894, 0.9105], ["O", 0.4439, 0.9613, 0.87], ["Sc", 0.9155, 0.71, 0.6258], ["O", 0.248, 0.7728, 0.8064], ["O", 0.0627, 0.0589, 0.7529], ["O", 0.3158, 0.0782, 0.7259], ["Al", 0.9486, 0.5421, 0.7335], ["O", 0.2413, 0.6154, 0.5878], ["O", 0.1642, 0.1495, 0.4791], ["O", 0.8521, 0.0654, 0.5639], ["O", 0.3801, 0.4232, 0.7603], ["O", 0.5628, 0.6597, 0.7176], ["O", 0.6765, 0.1667, 0.9775], ["O", 0.8619, 0.9413, 0.7829], ["O", 0.7173, 0.6841, 0.7907], ["Sc", 0.9444, 0.9018, 0.7268], ["O", 0.7285, 0.3592, 0.6691], ["O", 0.1428, 0.6517, 0.9839], ["Sc", 0.6964, 0.2535, 0.8263], ["Sc", 0.2404, 0.7129, 0.926], ["Sc", 0.7269, 0.1212, 0.9051], ["Al", 0.9756, 0.6914, 0.8971], ["Sc", 0.5894, 0.2595, 0.6421], ["O", 0.4021, 0.9305, 0.6587], ["O", 0.9231, 0.5203, 0.6253], ["Sc", 0.3321, 0.5126, 0.6336], ["O", 0.633, 0.9796, 0.9378], ["O", 0.1526, 0.4911, 0.8022], ["O", 0.558, 0.2144, 0.5798], ["O", 0.2472, 0.8022, 0.6932], ["O", 0.0501, 0.2353, 0.8116], ["Sc", 0.2774, 0.2143, 0.671], ["O", 0.7972, 0.1112, 0.8453], ["Sc", 0.5773, 0.3674, 0.9024], ["O", 0.0435, 0.2028, 0.5676], ["O", 0.4533, 0.1527, 0.6618], ["O", 0.2165, 0.2992, 0.8925], ["O", 0.2846, 0.8969, 0.5852], ["Al", 0.1207, 0.7208, 0.7035], ["Sc", 0.0853, 0.6847, 0.8106], ["Sc", 0.9238, 0.8863, 0.5524], ["O", 0.0505, 0.9788, 0.515], ["O", 0.0167, 0.5951, 0.5002], ["O", 0.8218, 0.1874, 0.7553], ["O", 0.5276, 0.7067, 0.5477], ["O", 0.18, 0.8635, 0.9027], ["O", 0.2811, 0.0086, 0.8078], ["O", 0.8144, 0.56, 0.707], ["Al", 0.7003, 0.6986, 0.6919], ["O", 0.6095, 0.812, 0.6613], ["O", 0.7216, 0.6297, 0.6404], ["Al", 0.7917, 0.4941, 0.6534], ["O", 0.952, 0.5852, 0.787], ["Al", 0.4508, 0.0197, 0.703], ["O", 0.5344, 0.087, 0.5024], ["Sc", 0.7829, 0.8121, 0.8245], ["Sc", 0.6563, 0.5227, 0.8049], ["Sc", 0.2224, 0.1575, 0.776], ["O", 0.0877, 0.5729, 0.7111], ["Al", 0.12, 0.6203, 0.5482], ["O", 0.527, 0.4653, 0.5144], ["Al", 0.4102, 0.3775, 0.8132], ["Sc", 0.4119, 0.0278, 0.6056], ["O", 0.8202, 0.833, 0.5033], ["O", 0.5669, 0.9456, 0.5866], ["Sc", 0.4319, 0.7628, 0.6802], ["O", 0.9968, 0.2342, 0.6584], ["O", 0.6103, 0.0221, 0.7112], ["O", 0.9795, 0.2488, 0.9391], ["O", 0.891, 0.0237, 0.6842]]}, "structure_after_r2scan": {"lattice_angstrom": [[11.361, 0.0, 0.0], [0.0, 11.361, 0.0], [0.0, 0.0, 31.1]], "sites_fractional": [["Ge", 0.0487, 0.0339, 0.4613], ["Ge", 0.246, 0.2453, 0.4445], ["Ge", 0.9786, 0.5054, 0.4529], ["Ge", 0.27, 0.7668, 0.4639], ["Ge", 0.4748, 0.9865, 0.4598], ["Ge", 0.7858, 0.2808, 0.4565], ["Ge", 0.4633, 0.4492, 0.4607], ["Ge", 0.7443, 0.753, 0.4593], ["Ge", 0.1206, 0.3874, 0.4099], ["Ge", 0.3758, 0.1154, 0.4065], ["Ge", 0.131, 0.8748, 0.4154], ["Ge", 0.375, 0.6202, 0.4179], ["Ge", 0.6219, 0.37, 0.4142], ["Ge", 0.8918, 0.1325, 0.4141], ["Ge", 0.6248, 0.8827, 0.4152], ["Ge", 0.8659, 0.6367, 0.4088], ["Ge", 0.0044, 0.2533, 0.3643], ["Ge", 0.2464, 0.9935, 0.364], ["Ge", 0.0026, 0.7536, 0.3662], ["Ge", 0.253, 0.5069, 0.366], ["Ge", 0.5033, 0.2473, 0.365], ["Ge", 0.7535, 0.0054, 0.3684], ["Ge", 0.5024, 0.7494, 0.3687], ["Ge", 0.7449, 0.5002, 0.3662], ["Ge", 0.125, 0.125, 0.3196], ["Ge", 0.375, 0.375, 0.3196], ["Ge", 0.125, 0.625, 0.3196], ["Ge", 0.375, 0.875, 0.3196], ["Ge", 0.625, 0.125, 0.3196], ["Ge", 0.875, 0.375, 0.3196], ["Ge", 0.625, 0.625, 0.3196], ["Ge", 0.875, 0.875, 0.3196], ["Ge", 0.0, 0.0, 0.274], ["Ge", 0.25, 0.25, 0.274], ["Ge", 0.0, 0.5, 0.274], ["Ge", 0.25, 0.75, 0.274], ["Ge", 0.5, 0.0, 0.274], ["Ge", 0.75, 0.25, 0.274], ["Ge", 0.5, 0.5, 0.274], ["Ge", 0.75, 0.75, 0.274], ["Ge", 0.125, 0.375, 0.2283], ["Ge", 0.375, 0.125, 0.2283], ["Ge", 0.125, 0.875, 0.2283], ["Ge", 0.375, 0.625, 0.2283], ["Ge", 0.625, 0.375, 0.2283], ["Ge", 0.875, 0.125, 0.2283], ["Ge", 0.625, 0.875, 0.2283], ["Ge", 0.875, 0.625, 0.2283], ["Ge", 0.0, 0.25, 0.1827], ["Ge", 0.25, 0.0, 0.1827], ["Ge", 0.0, 0.75, 0.1827], ["Ge", 0.25, 0.5, 0.1827], ["Ge", 0.5, 0.25, 0.1827], ["Ge", 0.75, 0.0, 0.1827], ["Ge", 0.5, 0.75, 0.1827], ["Ge", 0.75, 0.5, 0.1827], ["Ge", 0.125, 0.125, 0.137], ["Ge", 0.375, 0.375, 0.137], ["Ge", 0.125, 0.625, 0.137], ["Ge", 0.375, 0.875, 0.137], ["Ge", 0.625, 0.125, 0.137], ["Ge", 0.875, 0.375, 0.137], ["Ge", 0.625, 0.625, 0.137], ["Ge", 0.875, 0.875, 0.137], ["Ge", 0.9966, 0.0046, 0.0909], ["Ge", 0.2523, 0.2486, 0.0865], ["Ge", 0.0005, 0.4986, 0.0888], ["Ge", 0.2497, 0.7453, 0.0914], ["Ge", 0.4982, 0.0042, 0.0902], ["Ge", 0.7559, 0.2424, 0.0928], ["Ge", 0.497, 0.5014, 0.0918], ["Ge", 0.7451, 0.7563, 0.0898], ["Ge", 0.1192, 0.3673, 0.0385], ["Ge", 0.3779, 0.1187, 0.0385], ["Ge", 0.1202, 0.8725, 0.0488], ["Ge", 0.3692, 0.6175, 0.0434], ["Ge", 0.6174, 0.3617, 0.0529], ["Ge", 0.8603, 0.1098, 0.0419], ["Ge", 0.6201, 0.8837, 0.0423], ["Ge", 0.8651, 0.626, 0.0449], ["Ge", 0.963, 0.2589, 0.9969], ["Ge", 0.2489, 0.9738, 0.9988], ["Ge", 0.0068, 0.7387, 0.0014], ["Ge", 0.2264, 0.5175, 0.9944], ["Ge", 0.5296, 0.2361, 0.9981], ["Ge", 0.7201, 0.0093, 0.9846], ["Ge", 0.4682, 0.7726, 0.0023], ["Ge", 0.7466, 0.4746, 0.009], ["Sc", 0.855, 0.4078, 0.921], ["Sc", 0.528, 0.8598, 0.9067], ["O", 0.1961, 0.3551, 0.6369], ["O", 0.7687, 0.8092, 0.7085], ["O", 0.4746, 0.6253, 0.8078], ["O", 0.7866, 0.8329, 0.6027], ["O", 0.968, 0.7826, 0.9469], ["Sc", 0.6927, 0.9467, 0.6659], ["O", 0.3256, 0.2292, 0.8155], ["O", 0.9903, 0.7149, 0.5696], ["Sc", 0.0259, 0.3542, 0.6107], ["Sc", 0.2353, 0.8828, 0.7572], ["Sc", 0.175, 0.4577, 0.8771], ["O", 0.2992, 0.5516, 0.6964], ["Sc", 0.672, 0.6359, 0.9204], ["O", 0.6133, 0.8962, 0.8017], ["Sc", 0.1634, 0.9008, 0.6388], ["Sc", 0.9723, 0.2034, 0.7225], ["Sc", 0.4409, 0.1038, 0.8353], ["O", 0.1404, 0.0321, 0.9647], ["O", 0.2033, 0.0767, 0.6327], ["O", 0.8751, 0.395, 0.9899], ["O", 0.6978, 0.1042, 0.6304], ["Sc", 0.5338, 0.7592, 0.7741], ["Sc", 0.339, 0.7251, 0.5691], ["O", 0.0977, 0.6297, 0.8849], ["O", 0.9291, 0.38, 0.7394], ["Sc", 0.1916, 0.4505, 0.7411], ["O", 0.8395, 0.0166, 0.9462], ["O", 0.5625, 0.5447, 0.8836], ["O", 0.7708, 0.3935, 0.8064], ["O", 0.1552, 0.2731, 0.7268], ["O", 0.0167, 0.0487, 0.8708], ["Sc", 0.6192, 0.7513, 0.5985], ["O", 0.2245, 0.7039, 0.5132], ["O", 0.4742, 0.3163, 0.9556], ["Al", 0.8766, 0.2023, 0.5464], ["O", 0.5478, 0.7296, 0.9558], ["Sc", 0.7463, 0.3488, 0.7357], ["O", 0.7255, 0.3112, 0.8961], ["Sc", 0.6486, 0.0673, 0.5675], ["Sc", 0.1387, 0.0673, 0.5644], ["O", 0.5352, 0.368, 0.8324], ["Sc", 0.2715, 0.878, 0.8543], ["O", 0.3449, 0.8531, 0.9748], ["O", 0.3596, 0.3229, 0.4779], ["Sc", 0.8976, 0.0889, 0.6283], ["O", 0.7275, 0.5874, 0.5548], ["O", 0.0517, 0.787, 0.7523], ["O", 0.2601, 0.5224, 0.9391], ["Sc", 0.6772, 0.0308, 0.7662], ["O", 0.9817, 0.3993, 0.8745], ["O", 0.6399, 0.6424, 0.4715], ["Sc", 0.9328, 0.0725, 0.8133], ["Sc", 0.431, 0.2136, 0.5292], ["O", 0.5987, 0.4277, 0.7511], ["Sc", 0.4624, 0.4807, 0.7148], ["Sc", 0.8709, 0.4856, 0.5485], ["O", 0.022, 0.9644, 0.6023], ["Sc", 0.0209, 0.9598, 0.925], ["O", 0.0446, 0.4669, 0.5618], ["O", 0.4513, 0.3949, 0.6568], ["O", 0.7729, 0.2002, 0.504], ["O", 0.669, 0.7797, 0.8818], ["Al", 0.4279, 0.6, 0.86], ["Al", 0.6009, 0.5952, 0.5232], ["O", 0.9325, 0.7674, 0.8503], ["O", 0.5667, 0.1424, 0.7928], ["O", 0.3107, 0.1237, 0.5564], ["O", 0.8433, 0.3305, 0.5748], ["O", 0.4077, 0.6642, 0.626], ["O", 0.5562, 0.1781, 0.8788], ["O", 0.6841, 0.4853, 0.9573], ["O", 0.3715, 0.8807, 0.4812], ["O", 0.8733, 0.4041, 0.4794], ["Sc", 0.9577, 0.4045, 0.8095], ["O", 0.3665, 0.7232, 0.8868], ["Sc", 0.049, 0.2267, 0.8822], ["O", 0.0037, 0.7823, 0.6653], ["O", 0.34, 0.4737, 0.8542], ["O", 0.4093, 0.8632, 0.7406], ["O", 0.8469, 0.5887, 0.9109], ["O", 0.4229, 0.9565, 0.8704], ["Sc", 0.8958, 0.6979, 0.623], ["O", 0.2233, 0.7676, 0.8069], ["O", 0.0385, 0.0543, 0.7534], ["O", 0.293, 0.0744, 0.7255], ["Al", 0.9241, 0.5371, 0.7344], ["O", 0.2225, 0.5986, 0.5848], ["O", 0.1552, 0.1487, 0.4767], ["O", 0.8303, 0.0591, 0.564], ["O", 0.3552, 0.4148, 0.7612], ["O", 0.5392, 0.6517, 0.7172], ["O", 0.6656, 0.1666, 0.9791], ["O", 0.8391, 0.9378, 0.7841], ["O", 0.6945, 0.6766, 0.7918], ["Sc", 0.9179, 0.8952, 0.7276], ["O", 0.7038, 0.3544, 0.6691], ["O", 0.1327, 0.6511, 0.9855], ["Sc", 0.677, 0.2473, 0.8263], ["Sc", 0.2227, 0.7068, 0.926], ["Sc", 0.7101, 0.1229, 0.9071], ["Al", 0.9568, 0.6904, 0.8983], ["Sc", 0.5661, 0.2521, 0.6415], ["O", 0.3787, 0.9219, 0.6594], ["O", 0.9047, 0.5086, 0.6271], ["Sc", 0.3076, 0.5022, 0.6345], ["O", 0.6164, 0.9799, 0.9395], ["O", 0.1297, 0.4839, 0.804], ["O", 0.5392, 0.21, 0.5787], ["O", 0.2213, 0.7942, 0.693], ["O", 0.0263, 0.2304, 0.8121], ["Sc", 0.2545, 0.207, 0.6711], ["O", 0.7811, 0.1119, 0.8478], ["Sc", 0.5529, 0.3609, 0.9014], ["O", 0.0229, 0.1983, 0.5685], ["O", 0.4297, 0.1435, 0.6601], ["O", 0.1937, 0.2961, 0.8927], ["O", 0.2637, 0.8849, 0.5863], ["Al", 0.0939, 0.7149, 0.7036], ["Sc", 0.0614, 0.68, 0.8112], ["Sc", 0.9086, 0.8821, 0.5521], ["O", 0.0341, 0.9816, 0.5146], ["O", 0.0129, 0.5921, 0.4968], ["O", 0.7958, 0.1833, 0.7562], ["O", 0.5109, 0.6993, 0.5491], ["O", 0.1616, 0.8577, 0.9036], ["O", 0.2576, 0.0019, 0.8075], ["O", 0.7892, 0.553, 0.7081], ["Al", 0.6772, 0.6913, 0.6919], ["O", 0.5871, 0.8027, 0.6603], ["O", 0.7048, 0.6242, 0.6401], ["Al", 0.771, 0.4877, 0.6542], ["O", 0.9291, 0.58, 0.7878], ["Al", 0.4258, 0.0122, 0.7032], ["O", 0.5226, 0.078, 0.5033], ["Sc", 0.7602, 0.8065, 0.8247], ["Sc", 0.6328, 0.5162, 0.8059], ["Sc", 0.2004, 0.1514, 0.7763], ["O", 0.0632, 0.5674, 0.7123], ["Al", 0.1014, 0.6117, 0.5466], ["O", 0.5178, 0.4639, 0.5131], ["Al", 0.3866, 0.371, 0.8139], ["Sc", 0.3898, 0.0172, 0.606], ["O", 0.8089, 0.8287, 0.5021], ["O", 0.5479, 0.9386, 0.5879], ["Sc", 0.4079, 0.7546, 0.6804], ["O", 0.9705, 0.2263, 0.659], ["O", 0.5838, 0.0161, 0.7112], ["O", 0.9587, 0.2457, 0.9403], ["O", 0.8634, 0.0138, 0.6844]]}, "definitions": "The barrier for holes is the channel's valence edge less the insulator's, and that for electrons is the insulator's conduction edge less the channel's. By our own rule, the glass's valence edge passes over one filled level for every 20 anions, which in oxides usually puts it 0.2 to 0.7 eV under the highest, and with nitrogen can put it further. Its conduction edge passes over up to as many empty levels that are spread over fewer than ten atoms.", "run_times": ["r²SCAN and HSE06 on the channel's crystal in our DFT code (8 atoms): 44 s on 16 vCPUs (Intel Xeon).", "melt, quench and vibrations of the glass with PET-MAD, 6 runs (110 atoms): 2,242 to 2,596 s each on 4 vCPUs (AMD EPYC).", "r²SCAN relaxation of the glass in our DFT code, 6 runs (110 atoms): 73 to 520 s each on 16 vCPUs (AMD EPYC, Intel Xeon).", "levels of the glass in our DFT code, once with HSE06 and twice with dielectric-dependent PBE0, 6 runs (110 atoms): 226 to 497 s each on 16 vCPUs (AMD EPYC, Intel Xeon).", "melt and quench of the insulator on the channel with PET-MAD, 10 runs (239 atoms): 478 to 1,425 s each on 16 vCPUs (AMD EPYC, Intel Xeon).", "r²SCAN relaxation of the stack in our DFT code, 10 runs (239 atoms): 214 to 675 s each on 16 vCPUs (AMD EPYC, Intel Xeon)."]}